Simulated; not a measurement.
{"formula": "MgIrGe", "space_group": "P-62m", "property": "optical response and colour of a metal", "method": {"name": "r²SCAN", "program": "dft", "known_error": "In our tests on 21 metals, its reflectance near 633 nm missed the measured one by 4 percentage points in the median, but by 19 to 28 in copper, TiN and AuAl₂, and in an earlier test by 38 in VN."}, "notes": ["The spectrum is that of independent particles, without local fields or spin–orbit coupling. The free electrons' damping isn't calculated, but taken as 0.1 eV. The transitions between bands are smeared by 0.1 eV, and their lifetimes, which would smooth peaks and dips, are left out.", "A reflectance is a flat surface's at normal incidence, and the colour is that of its mirror reflection in daylight. They and ε are means over polarisations. The film is free-standing and has that mean ε, and the sunlight is AM1.5G. The sphere is far smaller than the wavelength, and a value for a range is a mean over photon energy.", "The lowest plasmon is taken as the first energy at which ε₁ rises through zero with an ε₂ under 2, or under 5 if that zero is sharp. The strongest peak of energy loss can lie far higher."], "caution": "The crystal's structure or ground state is in some doubt; see the notes after the results.", "structure": {"cell": {"a": 6.585, "c": 3.81}, "sites": [["Mg", "3f", 0.4109, 0, 0], ["Ir", "3g", 0.7457, 0, 0.5], ["Ge", "1a", 0, 0, 0], ["Ge", "2d", "1/3", "2/3", 0.5]], "relaxed_in": "r²SCAN", "starting_structure": "a calculated one from the Alexandria database"}, "values": {"unscreened_plasma_energy_of_free_electrons_eV": 4.65, "least_unscreened_plasma_energy_over_polarisations_eV": 3.62, "polarisation_of_plasmon_and_onset": "along c", "lowest_plasmon_eV": 3.6, "interband_onset_eV": null, "width_of_clear_window_above_plasmon_eV": 0.0, "reflectance_percent": {"450 nm": 47, "550 nm": 59, "633 nm": 55, "650 nm": 54}, "permittivity_at_633_nm": {"ε1": 0.27, "ε2": 23}, "interband_ε2": {"0.5 eV": 28, "0.75 eV": 18, "1 eV": 14, "1.25 eV": 19, "1.5 eV": 18, "2 eV": 22, "3 eV": 11, "5 eV": 8.1}, "colour_CIELAB": {"L*": 80, "a*": -5, "b*": 8, "C*": 10}, "sunlight_absorbed_by_an_opaque_piece_percent": 44, "daylight_through_a_10_nm_film_percent": 26, "width_of_hyperbolic_range_eV": 0.0, "absorption_of_a_small_sphere_in_water_um2_per_um3": {"400 to 700 nm": 16, "700 to 1350 nm": 5.7}, "mean_interband_ε2_from_800_to_2500_nm": 19}, "ground_state": {"method": "r²SCAN", "program": "dft", "energy_above_hull_meV_per_atom": 63, "magnetic_order": "none"}, "notes_on_the_results": {"notes": ["The free electrons' plasma energy is 4.65 eV (3.6 across c and 6.2 along c). The plasmon is given for light polarised along c, where the crystal conducts best. That polarisation's ε₁ first rises through zero at 1.61 eV, but with an ε₂ of 21 that is too damped to count as a plasmon. The lowest zero that is sharp, or has little loss, is the plasmon at 3.60 eV. By axis, the lowest plasmons are: none under 8 eV (a zero at 0.90 eV is too damped) across c and 3.60 eV (a zero at 1.61 eV is too damped) along c.", "Up to 8 eV, the mean ε₂ of the transitions between bands has a local peak of 23 at 1.9 eV. For light polarised along c, the ε₂ of the transitions between bands is already over 1 at 0.3 eV, the lowest energy that is looked at, so no onset is given. It is over 1 at the plasmon, so no clear window, in which it would stay under 1, opens there.", "At 633 nm, by axis, ε is 8.1 + 19i across c and −15 + 32i along c. Depending on the polarisation, it reflects 48% across c and 70% along c, a contrast of 23 points by the unrounded values.", "Between 0.5 and 5 eV, a small sphere of it in water absorbs with its most prominent peak at 3.27 eV, where its cross-section for each volume is 41 μm² per μm³ and ε is −3.1 + 3.8i for the polarisation that absorbs most. The sphere's plasmon needs ε₁ near −3.5 and a small ε₂.", "From 5.94 eV to 7.83 eV, ε₁ is negative for one polarisation and positive for another, and that is the widest of several such stretches. But to count as hyperbolic it has to be larger in size than ε₂ in both, and no such range is 0.05 eV wide. Within that stretch it comes nearest at 6.85 eV, where ε is −1.2 + 7.0i across c and 1.5 + 8.4i along c.", "The remaining notes are on the crystal's structure and ground state.", "The crystal lies 63 meV per atom above another structure of this formula, one from OQMD in space group Pnma."]}, "run_times": {"this_property": ["r²SCAN single point with independent-particle optics (9 atoms, 588 k-points, 123 bands, k·p interpolation between the k-points): 1.7 min on 4 vCPUs (Intel Xeon)."]}}